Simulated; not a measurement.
{"formula": "Ag6Ga5Al", "space_group": "C2/m", "property": "optical response and colour of a metal", "method": {"name": "r²SCAN", "program": "dft", "known_error": "In our tests on 21 metals, its reflectance near 633 nm missed the measured one by 4 percentage points in the median, but by 19 to 28 in copper, TiN and AuAl₂, and in an earlier test by 38 in VN."}, "notes": ["The spectrum is that of independent particles, without local fields or spin–orbit coupling. The free electrons' damping isn't calculated, but taken as 0.1 eV. The transitions between bands are smeared by 0.1 eV, and their lifetimes, which would smooth peaks and dips, are left out.", "A reflectance is a flat surface's at normal incidence, and the colour is that of its mirror reflection in daylight. They and ε are means over polarisations. The film is free-standing and has that mean ε, and the sunlight is AM1.5G. The sphere is far smaller than the wavelength, and a value for a range is a mean over photon energy.", "r²SCAN puts the filled d bands of Ag too high, so any transitions from them begin too low, in a true metal by some tenths of an eV.", "The lowest plasmon is taken as the first energy at which ε₁ rises through zero with an ε₂ under 2, or under 5 if that zero is sharp. The strongest peak of energy loss can lie far higher. Over 8 eV ε₁ often grazes zero, so the plasmon can be many eV wide, and another zero could have counted. Its energy hasn't been tested against measurement."], "structure": {"cell": {"a": 9.146, "b": 8.673, "c": 5.254, "beta": 102.35}, "sites": [["Ag", "4i", 0.2529, 0, 0.7414], ["Ag", "8j", 0.2467, 0.3344, 0.752], ["Ga", "2a", 0, 0, 0], ["Ga", "4g", 0, 0.3327, 0], ["Ga", "4h", 0, 0.1666, 0.5], ["Al", "2d", 0, 0.5, 0.5]], "relaxed_in": "r²SCAN", "starting_structure": "a calculated one from the Alexandria database"}, "values": {"unscreened_plasma_energy_of_free_electrons_eV": 8.11, "least_unscreened_plasma_energy_over_polarisations_eV": 6.99, "polarisation_of_plasmon_and_onset": "in the direction in which the crystal conducts best", "lowest_plasmon_eV": 10.76, "interband_onset_eV": null, "reflectance_percent": {"450 nm": 80, "550 nm": 81, "633 nm": 79, "650 nm": 78}, "permittivity_at_633_nm": {"ε1": -23, "ε2": 20}, "interband_ε2": {"0.5 eV": 90, "0.75 eV": 54, "1 eV": 33, "1.25 eV": 23, "1.5 eV": 18, "2 eV": 18, "3 eV": 7.9, "5 eV": 4.7}, "plasmonic_quality_−ε1/ε2_at_633_nm": 1.2, "colour_CIELAB": {"L*": 92, "a*": -1, "b*": 0, "C*": 1}, "sunlight_absorbed_by_an_opaque_piece_percent": 17, "daylight_through_a_10_nm_film_percent": 20, "width_of_hyperbolic_range_eV": 0.0, "absorption_of_a_small_sphere_in_water_um2_per_um3": {"400 to 700 nm": 7.6, "700 to 1350 nm": 2.5}, "mean_interband_ε2_from_800_to_2500_nm": 39}, "ground_state": {"method": "r²SCAN", "program": "dft", "energy_above_hull_meV_per_atom": 69, "magnetic_order": "none"}, "notes_on_the_results": {"notes": ["The free electrons' plasma energy is 8.11 eV (8.6 along b, 8.6 along c and 7.0 perpendicular to the bc plane). The plasmon is given for light polarised in the direction in which the crystal conducts best. With the transitions between bands, the lowest plasmon lies at 10.76 eV, where that polarisation's ε₁ rises through zero and ε₂, with the free electrons' part, is 1.4.", "Up to 8 eV, the mean ε₂ of the transitions between bands has a local peak of 4.8 at 5.0 eV. For light polarised in the direction in which the crystal conducts best, the ε₂ of the transitions between bands is already over 1 at 0.3 eV, the lowest energy that is looked at, so no onset is given. A clear window, in which it stays under 1 just above the plasmon, is looked for only where the plasmon lies under 5 eV.", "At 633 nm, by axis, ε is −33 + 15i along c, −32 + 15i along b and −3.8 + 29i perpendicular to the bc plane. Depending on the polarisation, the reflectance runs from 62 to 87%, a contrast of 25 points.", "The absorption of a small sphere of it in water has no strong, clear peak between 0.5 and 5 eV, but rises to 127 μm² per μm³ by 5 eV. The sphere's plasmon needs ε₁ near −3.5 and a small ε₂.", "From 1.62 eV to 1.80 eV, ε₁ is negative for one polarisation and positive for another. But to count as hyperbolic it has to be larger in size than ε₂ in both, and no such range is 0.05 eV wide. Within that stretch it comes nearest at 1.68 eV, where ε is −40 + 17i along b and 1.6 + 22i perpendicular to the bc plane."]}, "run_times": {"this_property": ["r²SCAN single point with independent-particle optics (12 atoms, 324 k-points, 154 bands, k·p interpolation between the k-points): 2.2 min on 16 vCPUs (Intel Xeon)."]}}